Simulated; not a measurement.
{"formula": "HfPt6In", "space_group": "P4/mmm", "property": "plasma frequency and Fermi velocity", "method": {"name": "r²SCAN", "program": "The DFT code and BoltzTraP2 26.3.1", "known_error": "In our tests on 28 metals, its plasma frequencies missed the measured ones by 13% in the median and were mostly too high, most of all in the magnets Fe and FeSn, at 1.7 and 2.6 times the measured."}, "notes": ["BoltzTraP2 interpolated the bands from 369 irreducible k-points. The sums over the Fermi surface are at 300 K, without spin–orbit coupling. The plasma frequency is Drude's, unscreened. All electrons are taken to have one mean free path λ, which isn't calculated. Correlations that make electrons heavier are left out."], "values": {"plasma_frequency_eV": 3.52, "rms_fermi_velocity_1e5_m_per_s": 3.89, "resistivity_times_mean_free_path_1e-16_ohm_m2": 17.4, "lowest_plasma_frequency_eV": 3.38, "highest_plasma_frequency_eV": 3.59, "resistivity_times_mean_free_path_along_best_axis_1e-16_ohm_m2": 17.1, "resistivity_times_mean_free_path_along_worst_axis_1e-16_ohm_m2": 18.0}, "structure": {"cell": {"a": 4.011, "c": 8.017}, "sites": [["Hf", "1a", 0, 0, 0], ["Pt", "1c", 0.5, 0.5, 0], ["Pt", "1d", 0.5, 0.5, 0.5], ["Pt", "4i", 0, 0.5, 0.2446], ["In", "1b", 0, 0, 0.5]], "relaxed_in": "r²SCAN", "starting_structure": "a calculated one from the Alexandria database"}, "ground_state": {"method": "r²SCAN", "program": "dft", "energy_above_hull_meV_per_atom": 0, "magnetic_order": "none"}, "notes_on_the_results": {"notes": ["The plasma frequency is 3.59 eV in the ab plane and 3.38 along c, with a root mean square of 3.52.", "The resistivity times λ is 17.1 × 10⁻¹⁶ Ω m² in the ab plane and 18.0 along c, with a harmonic mean of 17.4."]}, "run_times": {"this_property": ["r²SCAN single point with band energies, 2 runs (8 atoms, 384 k-points): 11 s (bands at 65 k-points) and 16 s (bands at 160 k-points) on 4 vCPUs (AMD EPYC).", "r²SCAN single point with band energies, 3 runs (8 atoms, 384 k-points): from 18 s (bands at 369 k-points) to 23 s (bands at 320 k-points) on 16 vCPUs, summing to 60 s.", "BoltzTraP2, band interpolation and Boltzmann transport, 3 runs (8 atoms, 8 bands): from 5 s (65 irreducible k-points) to 8 s (369 irreducible k-points) on 4 vCPUs (Intel Xeon), summing to 19 s.", "Together these used 19 vCPU-minutes."]}}